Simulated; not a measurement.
{"formula": "Sc2CoRh", "space_group": "Fm-3m", "property": "relaxed structure and formation energy", "method": {"name": "r²SCAN", "program": "dft", "known_error": "On magnetic metals in our tests, it missed measured formation enthalpies by 0.08 eV per atom and volumes by 2% on average. Its competing phases and elements may have used any of our builds. Put on one zero, their energies agreed within 0.13 meV per atom in nine of ten, but about one magnetic run in fifty ended in another state."}, "notes": ["A learned potential took the relaxation's first steps, and DFT finished it. No distortion of lower symmetry was looked for, except any that an order of spins or orbitals brings, so the crystal may be unstable against one.", "The hull is built from a list of measured and predicted phases of these elements, in the same method. Most of those were relaxed by a learned potential and then loosely by DFT, which in a few left the potential's cell as it was.", "In our tests the cohesive energies of 22 transition metals missed by 0.4 eV per atom on average, and a compound carries its elements' errors in proportion.", "The states at the Fermi level are averaged over about 0.1 eV.", "The formation energy is relative to hcp Sc (ferromagnetic in r²SCAN, unlike the real metal; the moments lower that metal by about 40 meV per Sc atom), ferromagnetic fcc Co (lower in r²SCAN than its usual form) and fcc Rh.", "The relaxed crystal is itself among the listed phases, one from the Materials Project.", "r²SCAN puts the magnetic metals Cr, Fe and Co too low in energy beside many of their compounds, so one that has been made can seem unstable, most of all where that element is among its competing phases. In our tests, the formation energies of CoSb, Co₂P, Zr₂Co, HfCo₂, FeGe, FeSi and Cr₃Si lay about 0.1 to 0.2 eV per atom above measured ones, but those of Pt's alloys with Cr or Fe (CrPt₃, FePt, FePt₃ and Fe₃Pt) lay about as far below.", "r²SCAN can give a metal moments that are too large, or that the real one lacks, and can choose the wrong order."], "caution": "Some of these results are doubtful; see the notes after them.", "values": {"formation_energy_eV_per_atom": -0.68, "energy_above_hull_meV_per_atom": 10, "cohesive_energy_eV_per_atom": 5.24, "band_gap_eV": 0.0, "states_at_fermi_level_per_eV_per_atom": 0.27, "unenhanced_sommerfeld_coefficient_mJ_per_K2_per_mol_of_atoms": 0.63, "density_g_per_cm3": 6.48, "volume_Å3_per_atom": 16.12, "magnetic_order": "antiferromagnetic", "kind_of_order_is_decided_in_this_method": true, "net_moment_μB_per_formula_unit": 0.0, "dimensions_of_bonding": 3, "is_polar": false, "nearest_neighbours_Å": {"Sc–Co": 2.76, "Sc–Rh": 2.76}, "neighbours": {"Sc": "4 Co at 2.76 Å, 4 Rh at 2.76 Å and 6 Sc at 3.18 Å", "Co": "8 Sc at 2.76 Å and 6 Rh at 3.18 Å", "Rh": "8 Sc at 2.76 Å and 6 Co at 3.18 Å"}, "lowest_mixture_of_other_formulas": [{"formula": "Sc3CoRh2", "space_group": "P4/mmm", "share_of_atoms": 0.5, "formation_energy_eV_per_atom": -0.818, "structure_is_from": "Alexandria"}, {"formula": "Sc3Co2Rh", "space_group": "P4/mmm", "share_of_atoms": 0.5, "formation_energy_eV_per_atom": -0.557, "structure_is_from": "OQMD"}], "energy_above_that_mixture_meV_per_atom": 8}, "structure": {"cell": {"a": 6.366}, "sites": [["Sc", "8c", 0.25, 0.25, 0.25], ["Co", "4a", 0, 0, 0], ["Rh", "4b", 0.5, 0.5, 0.5]], "relaxed_in": "r²SCAN", "before_relaxation": {"source": "a calculated one from the Alexandria database", "space_group": "Fm-3m", "cell": {"a": 6.356}, "sites": [["Sc", "8c", 0.25, 0.25, 0.25], ["Co", "4a", 0, 0, 0], ["Rh", "4b", 0.5, 0.5, 0.5]]}}, "notes_on_the_results": {"notes": ["The crystal lies 10 meV per atom above another structure of this formula, one from Alexandria in space group P4/mmm. That structure has a formation energy of −0.689 eV per atom and 16.0 Å³ per atom, and is listed with 4 atoms in its primitive cell. On its own mesh of k-points, that structure's gap is zero in r²SCAN.", "In its magnetic order, a distortion strains the crystal by up to 0.4%, which is averaged out in the structure that is given.", "Its electrons could fill whole bands, but these overlap the next by at least 1.04 eV."]}, "run_times": {"relaxation_and_ground_state": ["The learned potential PET-OMat, first guess at the structure, which DFT may not use (4 atoms): 7 s on 4 vCPUs (Intel Xeon).", "r²SCAN single point, 8 runs: from 5 s (4 atoms, 8×8×8 k-mesh, light settings) to 26 s (16 atoms, 128 k-points, spin-polarised, light settings) on 4 vCPUs (AMD EPYC), summing to 1.7 min.", "r²SCAN single point (16 atoms, 392 k-points, spin-polarised): 22 s on 16 vCPUs (AMD EPYC).", "r²SCAN relaxation (4 atoms, 9×9×9 k-mesh, spin-polarised, 5 steps): 12 s on 4 vCPUs (AMD EPYC).", "r²SCAN relaxation, 3 runs (spin-polarised): from 7 s (4 atoms, 15×15×15 k-mesh, 4 steps) to 19 s (16 atoms, 147 k-points, 5 steps) on 16 vCPUs (AMD EPYC), summing to 38 s.", "r²SCAN single point with band energies (8 atoms, 640 k-points, bands at 186 k-points, spin-polarised): 13 s on 16 vCPUs (AMD EPYC).", "Together these used 27 vCPU-minutes."]}}